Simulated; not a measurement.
{"formula": "CuC2O2N2H10Cl2", "space_group": "P-1", "property": "band gap", "method": {"name": "HSE06, without phonons or spin–orbit coupling", "program": "dft", "known_error": "In our tests on nine magnetic oxides of copper, HSE06's gap was always wider than the measured one, by 1.4 eV on average."}, "notes": ["Whether the gap is direct is judged in the zone of the magnetic cell, which is twice as large as the crystal's primitive cell and folds its bands.", "Excitations within a partly filled d shell can absorb light far below this gap.", "The remaining notes are on the crystal's structure and ground state.", "r²SCAN+rVV10 can choose the wrong magnetic order, or give one to a crystal that really has none."], "values": {"band_gap_eV": 3.46, "gap_type": "indirect", "least_direct_gap_eV": 3.54, "sizes_of_the_largest_moments_within_atomic_spheres_μB": {"Cu": 0.69}}, "structure": {"cell": {"a": 3.737, "b": 5.561, "c": 8.627, "alpha": 99.93, "beta": 98.71, "gamma": 90.98}, "sites": [["N", "2i", 0.0082, 0.1938, 0.8265], ["H", "2i", 0.0156, 0.6238, 0.1314], ["H", "2i", 0.1035, 0.2311, 0.5422], ["H", "2i", 0.1828, 0.5333, 0.3853], ["H", "2i", 0.2594, 0.1741, 0.7922], ["H", "2i", 0.3655, 0.7871, 0.537], ["Cu", "1a", 0, 0, 0], ["C", "2i", 0.1669, 0.7284, 0.4301], ["O", "2i", 0.2524, 0.8676, 0.3142], ["Cl", "2i", 0.4593, 0.2768, 0.1359]], "relaxed_in": "r²SCAN+rVV10", "starting_structure": "a measured one from the Crystallography Open Database"}, "ground_state": {"method": "r²SCAN+rVV10", "program": "dft", "energy_above_hull_meV_per_atom": 370, "band_gap_eV": 1.46, "magnetic_order": "antiferromagnetic"}, "run_times": {"this_property": ["HSE06 single point with band energies (38 atoms, 30 k-points, bands at 9 k-points, spin-polarised): 83 s on 16 vCPUs (AMD EPYC)."]}}